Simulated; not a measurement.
{"formula": "Na2CeAs2", "space_group": "P-3m1", "property": "relaxed structure and formation energy", "method": {"name": "r²SCAN+rVV10", "program": "dft", "known_error": "On compounds with a large volume per atom in our tests, it missed measured formation enthalpies by 0.06 eV per atom and volumes by 1.7% on average. Its competing phases and elements may have used any of our builds. Put on one zero, their energies agreed within 0.13 meV per atom in nine of ten, but about one magnetic run in fifty ended in another state."}, "notes": ["A learned potential took the relaxation's first steps, and DFT finished it. No distortion of lower symmetry was looked for, except any that an order of spins or orbitals brings, so the crystal may be unstable against one.", "The hull is built from a list of measured and predicted phases of these elements, in the same method. Most of those were relaxed by a learned potential and then loosely by DFT, which in a few left the potential's cell as it was.", "The formation energy is relative to bcc Na, fcc Ce and grey As.", "Our list of phases has no other structure of this formula, so none was compared.", "r²SCAN leaves the 4f electron of trivalent Ce at the Fermi level, which can make an insulator a metal. A partly filled 4f shell has several states in r²SCAN, and a calculation can end in one that is up to 0.1 eV per atom above the lowest."], "caution": "Some of these results are doubtful; see the notes after them.", "structure": {"cell": {"a": 4.459, "c": 7.359}, "sites": [["Na", "2d", "1/3", "2/3", 0.3754], ["Ce", "1a", 0, 0, 0], ["As", "2d", "1/3", "2/3", 0.7998]], "relaxed_in": "r²SCAN+rVV10", "before_relaxation": {"source": "a calculated one, made by putting other elements into a structure from the Materials Project or the Crystallography Open Database and relaxing it with the learned potential PET-OMat", "space_group": "P-3m1", "cell": {"a": 4.521, "c": 7.364}, "sites": [["Na", "2d", "1/3", "2/3", 0.3719], ["Ce", "1a", 0, 0, 0], ["As", "2d", "1/3", "2/3", 0.8038]]}}, "values": {"formation_energy_eV_per_atom": -0.962, "energy_above_hull_meV_per_atom": 44, "cohesive_energy_eV_per_atom": 3.51, "band_gap_eV": 0.78, "gap_is_direct": false, "least_direct_gap_eV": 0.82, "density_g_per_cm3": 4.4, "volume_Å3_per_atom": 25.34, "magnetic_order": "none", "dimensions_of_bonding": 3, "is_polar": false, "nearest_neighbours_Å": {"Na–As": 2.88, "Ce–As": 2.97}, "neighbours": {"Na": "4 As (3 at 2.88 and 1 at 3.12 Å) [NaAs₄ tetrahedron, angles 101 to 117°]", "Ce": "6 As at 2.97 Å [CeAs₆ octahedron, angles 83 to 97°]", "As": "4 Na (3 at 2.88 and 1 at 3.12 Å) and 3 Ce at 2.97 Å"}, "shortest_distances_of_other_pairs_Å": {"Na–Na": 3.16, "Na–Ce": 3.78}, "lowest_mixture_of_other_formulas": [{"formula": "CeAs", "space_group": "Fm-3m", "share_of_atoms": 0.4, "formation_energy_eV_per_atom": -1.717, "structure_is_from": "the Materials Project"}, {"formula": "Na3As", "space_group": "P6_3/mmc", "share_of_atoms": 0.343, "formation_energy_eV_per_atom": -0.544, "structure_is_from": "the Materials Project"}, {"formula": "Na5As4", "space_group": "C2/m", "share_of_atoms": 0.257, "formation_energy_eV_per_atom": -0.518, "structure_is_from": "the Materials Project"}], "energy_above_that_mixture_meV_per_atom": 44}, "notes_on_the_results": {"notes": ["Through its 4 As, Na shares edges with 3 Na and 3 Ce, and corners with 6 Na (Na–As–Na 101°) and 6 Ce. Through its 6 As, Ce shares edges with 6 Na and 6 Ce, and corners with 12 Na.", "The relaxed crystal is itself among the listed phases, one built by analogy with a form of Li₂CeAs₂.", "No moments survive from a start with parallel spins.", "The band gap is indirect, from a point near k = (0.14, 0.14, 0) to A. The least direct gap lies at a point near k = (0.13, 0.13, 0). Here k is in the reciprocal axes of the conventional cell.", "At its size, the gap in r²SCAN+rVV10 is typically 20 to 40% too narrow, by our tests, and can be under half the real one.", "Its Ce comes out tetravalent, with no moment, which is doubtful in a compound without N, O, F or Cl: in our tests Ce was trivalent in all 30 such compounds that had a gap and a measured structure, though most of their formulas ask for that. So the real crystal, if it exists, may have moments on Ce, and then a narrower gap or none, whatever the method's usual error."]}, "run_times": {"relaxation_and_ground_state": ["r²SCAN+rVV10 single point, 3 runs (5 atoms): from 8 s (375 k-points) to 10 s (576 k-points) on 4 vCPUs (Intel Xeon), summing to 28 s.", "r²SCAN+rVV10 relaxation (5 atoms, 196 k-points, 5 steps): 12 s on 4 vCPUs (Intel Xeon).", "r²SCAN+rVV10 single point with band energies, 2 runs (5 atoms, 240 k-points): 7 s (bands at 22 k-points) and 16 s (bands at 140 k-points) on 4 vCPUs (Intel Xeon).", "Together these used 4.2 vCPU-minutes."]}}